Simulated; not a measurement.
{"fragment": "SiH2CH3", "formula": "SiCH5", "covered_by": "Ni*, 24 in the cell, or 22.9 a nm²", "face": "δ-Ni₂Si(100)", "about": "Part of a network of reactions for the thermal atomic layer deposition of Ni2Si on itself. The slab was cut from the crystal at rev-vdW-DF2's lattice (a = 5.016, b = 3.715, c = 7.040 Å), and is 6.9 Å thick, with its lowest 44% of atoms held and Ni outermost. In rev-vdW-DF2 it had the lowest surface energy, by only 1 to 3%, of 57 endings of 9 low-index faces that aren't polar, each in its smallest cell, at chemical potentials midway between those of the film's equilibria with its two neighbouring solids. In rev-vdW-DF2's tests of this slab with Cl, CO and an adatom, a finer k-mesh than the energies' moved an energy of adsorption by up to 0.007 eV (0.5%), a wider cell (where the site was the same) by 0.009 eV (0.7%), and more held layers by 0.07 eV (5.0%), where the percentages are of those energies' mean size. The film is taken to be this form of the crystal, though it may grow in another, or be amorphous.", "method": "Plane-wave PAW DFT in our DFT code. rev-vdW-DF2 made the structures and vibrations, from starts that learned potentials proposed, and r²SCAN+rVV10, optB88-vdW and RPBE are single points on those structures. optB88-vdW is close kin to rev-vdW-DF2, so their agreement shows little. RPBE has no dispersion, so it binds large fragments too weakly, to the slab and to each other. A star marks what is adsorbed. Energies are electronic, with no zero-point energy unless they say so. PET-MAD ran with D3 dispersion. The slab is Ni48Si24, with its lowest 32 atoms held, in a cell of 1.05 nm² by 25 Å, with a dipole correction. Its k-mesh is 2×2 shifted for structures and 3×3 for energies, which are extrapolated from a Gaussian smearing of 0.2 eV. Each energy had a search for lower electronic states. rev-vdW-DF2's also tested for a magnet, and the other methods have spin only where it found one. In a bond or a structure the slab's atoms are marked (s) and the layer's (l), and z is from the slab's highest atom under the layer alone. Atoms count as bonded within 1.22 times the sum of their covalent radii plus 0.1 Å, and hollows of different stacking aren't told apart. Wavenumbers are with the slab held still, so by the reduced mass the stretch of a bond to one of its atoms is too low, by up to about half where that atom is much the lighter. The layer is held still too, so the stretch of a heavy atom's bond to one of its light atoms can be several times too low. The layer serves as the surface. Its atoms stay near their places in the lowest arrangement found in which all touch the slab, and none of the slab's moves by over about 1.8 Å. Each energy is taken against that layer alone. Whatever the equation names is added to the whole layer. Whether such a layer would form, or last at a process's temperature, isn't tested here.", "the_layer_alone_in_rev-vdW-DF2": {"copies_by_their_bonds": {"Ni to 1 Ni": 8, "Ni to 3 Ni and 2 Si": 4, "Ni to 3 Ni": 4, "Ni to 1 Ni and 1 Si": 4, "Ni to 4 Ni and 1 Si": 4}, "contacts_of_bonding_length_between_copies": {"Ni–Ni": 72}}, "known_errors": ["Against 9 binding energies of H, O and small molecules on Ru, Rh and Ir, derived from measurements, the mean absolute error was 0.33 eV (29% of the mean size) in rev-vdW-DF2, 0.49 (43%) in r²SCAN+rVV10, 0.33 (29%) in optB88-vdW and 0.29 (25%) in RPBE. In rev-vdW-DF2, all of them were too strong. RPBE's error is mostly that of NH₃ and two alkanes, which it binds too weakly or not at all. In rev-vdW-DF2, 7 differences between them of over 0.2 eV (0.61 on average) were 25% off, and 100% had the right sign. So rev-vdW-DF2 missed our pass mark (0.2 eV and 25%, with differences under 50% off and 85% right in sign). Trends between faces are barely tested. No measured case had a halogen, a precursor or a large ligand, or was on Mo or a compound.", "That check is of clean faces. Among spectators only two values were checked, water's binding among O on Ru and CO's barrier to burning among O on Rh (with 0.44 of a layer, against the measured 0.5), and the mean absolute error was 0.18 eV (20% of the mean size) in rev-vdW-DF2, 0.33 (37%) in r²SCAN+rVV10, 0.18 (21%) in optB88-vdW and 0.27 (30%) in RPBE. These are too few for a pass.", "A lower arrangement may exist. A fragment that is no step's reactant has seldom had such a start.", "Of 161 random states and tops on covered faces, a search twice as long from another seed found one lower by over 0.1 eV for 29 (18%), by 1.12 eV at most, and only a higher one for 25. It found one for 1 of the 2 that had none.", "In 14 random cases with no spin in the narrower cells, VASP's r²SCAN+rVV10 gave the saddles' heights over their two ends within 0.008 eV of this program's on average (1.0% of their mean size), and 0.04 eV at worst."], "search": "The learned potential PET-MAD relaxed 40 starts, and then 16 changes to the lowest. Another learned potential relaxed the lowest again, with more starts. DFT relaxed 5 of the proposed structures.", "reaction": "CH4(g) + SiH4(g) → SiH2CH3* + 1.5 H2(g)", "its_energy_eV": {"covered": {"rev-vdW-DF2": -2.16, "r²SCAN+rVV10": -2.23, "optB88-vdW": -2.01, "RPBE": -1.34, "range": "0.89 eV, 46% of their mean size (0.22 eV without RPBE)", "signs": "agree"}, "clean": {"rev-vdW-DF2": -1.74, "r²SCAN+rVV10": -2.05, "optB88-vdW": -1.53, "RPBE": -0.94}}, "rise_from_the_clean_face_eV": {"rev-vdW-DF2": -0.42, "r²SCAN+rVV10": -0.18, "optB88-vdW": -0.48, "RPBE": -0.4, "range": "0.30 eV, 81% of their mean size (0.30 eV without RPBE)", "signs": "agree"}, "in_rev-vdW-DF2": {"bonded": "Si to 5 Ni; H to 1 Ni (×2)", "bonded_on_the_clean_face": "Si to 3 Ni; H to 1 Ni (×2)", "bonds_to_the_slab_Å": {"Si5–Ni(l)": [2.24, 2.27, 2.27, 2.85, 2.85], "H6–Ni(l)": [1.58], "H7–Ni(l)": [1.58]}, "own_bonds_Å": {"C1–H2": 1.1, "C1–H3": 1.1, "C1–H4": 1.1, "C1–Si5": 1.88, "Si5–H6": 1.71, "Si5–H7": 1.71}, "bader_charge_e": 0.22, "bader_charges_e": {"C1": -0.71, "H2": 0.03, "H3": 0.03, "H4": 0.03, "Si5": 1.79, "H6": -0.47, "H7": -0.47}, "work_function_eV": {"the_layer_alone": 4.95, "with_it": 4.75}, "moment_of_the_cell_μB": {"the_layer_alone": 10.81, "with_it": 8.63}, "wavenumbers_cm-1": "98 114 121 165 247 276 437 529 685 742 762 1019 1070 1223 1388 1392 1537 1581 2933 3018 3021", "structure_Å": "C1 0.00 0.00 4.85; H2 0.22 -1.08 4.82; H3 0.38 0.42 5.79; H4 -1.09 0.14 4.81; Si5 0.81 0.86 3.38; H6 0.67 2.49 3.85; H7 2.45 0.81 3.85; Ni(l) 0.57 0.60 1.17; Ni(l) 1.10 -1.54 1.85; Ni(l) -1.60 1.02 1.85; Ni(l) 0.09 2.78 2.41; Ni(l) 2.77 0.25 2.41"}, "doubts": ["Some of these results are doubtful; see the notes after them."], "notes_on_the_results": {"doubts": ["SiH2CH3* has a moment in r²SCAN+rVV10 that differs from rev-vdW-DF2's by over 2 μB, so that energy may include the slab's own magnetism.", "The layer alone has a moment in r²SCAN+rVV10 that differs from rev-vdW-DF2's by over 2 μB, so that energy may include the slab's own magnetism."]}, "run_times": ["a search for a fragment's layers with the learned potential PET-MAD (97 atoms): 2,556 s on 16 vCPUs (AMD EPYC).", "anneals by molecular dynamics, and relaxations with a learned potential, and not DFT (96 atoms): 114 s on one shared H100.", "relaxations with a learned potential, and not DFT, 2 runs (96 to 103 atoms): 1 to 16 s each on one shared H100.", "rev-vdW-DF2 relaxation of a slab in our DFT code, 9 runs (96 to 103 atoms): 242 to 609 s each on 16 vCPUs (AMD EPYC, Intel Xeon).", "rev-vdW-DF2 single point on a slab in our DFT code, with a search for lower electronic states, 3 runs (96 atoms): 377 to 910 s each on 16 vCPUs (AMD EPYC, Intel Xeon).", "a search for a fragment's poses with the learned potential PET-MAD (103 atoms): 267 s on 16 vCPUs (AMD EPYC).", "r²SCAN+rVV10 single point on a slab in our DFT code, with a search for lower electronic states (96 atoms): 1,243 s on 16 vCPUs (Intel Xeon).", "optB88-vdW single point on a slab in our DFT code, with a search for lower electronic states (96 atoms): 943 s on 16 vCPUs (Intel Xeon).", "RPBE single point on a slab in our DFT code, with a search for lower electronic states (96 atoms): 274 s on 16 vCPUs (AMD EPYC).", "rev-vdW-DF2 single point on a slab in our DFT code, with a search for lower electronic states (103 atoms): 154 s on 32 vCPUs (AMD EPYC).", "rev-vdW-DF2 force constants of an adsorbate by finite differences in our DFT code, 2 runs (103 atoms): 595 to 2,589 s each on 16 vCPUs (AMD EPYC, Intel Xeon).", "r²SCAN+rVV10 single point on a slab in our DFT code, with a search for lower electronic states (103 atoms): 825 s on 32 vCPUs (AMD EPYC).", "optB88-vdW single point on a slab in our DFT code, with a search for lower electronic states (103 atoms): 219 s on 32 vCPUs (Intel Xeon).", "RPBE single point on a slab in our DFT code, with a search for lower electronic states (103 atoms): 145 s on 32 vCPUs (AMD EPYC)."]}